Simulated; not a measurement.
{"material": "bilayer VOF₃", "family": "bilayers of layered halides, oxides and other crystals", "design": {"layer": "VOF3"}, "joint": "bilayer VOF₃", "method": "Two layers in vacuum, at 0 K, with their atoms and lattice relaxed in r²SCAN+rVV10 (PAW, 500 eV, and 700 eV for the lattice). They are also pressed up to 1.2 Å closer and relaxed again, and the lower minimum is kept. Stiffnesses are those between the layers' centres of mass, with each plane of atoms free to move as a whole, and that for shear is the mean of two directions. The parted layers keep the joint's lattice. Where a crystal has two unlike gaps that alternate, only one is calculated. Band gaps are found on a k-mesh, where any spin–orbit shift is r²SCAN's, and any shift to HSE06 is interpolated from a mesh that may be coarser. Energies and forces have no spin–orbit coupling or dipole correction. No other stacking, magnetic order or charge-density wave is sought.", "check_against_measurements": {"summary": "The gap was compared with those of 43 bulk crystals (Crystallography Open Database), 36 of them with halogens outermost. On the 40 that gave a value it was 0.02 Å too wide on average, and 0.11 Å off in a change between two of them, against 1.0 Å for predicting none. Only three had gaps under 2 Å, which came out about 0.16 Å too narrow, and without them the error is 0.09 Å against 0.46. All but one had at most 8 atoms in a layer's cell, as only half of the list does. The comparison leaves out hydroxides, which are unchecked, and five layers with pnictogens outermost that had been compared earlier, one of which was 1.1 Å wider than its bulk crystal. The stiffnesses were compared with 13 crystals' each, nearly all from a bulk crystal's elastic constants or vibrations, which needn't be a bilayer's. A change in the shear stiffness was off by a factor of 2.3, against 2.7 for predicting none, and one in the normal stiffness by a factor of 2.6, which is no better than predicting none. Without that same pnictogen the factors are 1.5 and 1.9. The work of separation is unchecked.", "properties": {"gap between the layers": {"bar": "met", "least_change_taken_as_resolved": "0.35 Å"}}, "failed": {"normal stiffness": "an error in a change of 0.96 in the logarithm, against a bar of 0.25 and 0.88 for predicting no change"}}, "start": "The layers began as they lie in a measured crystal, of space group 14 (the Crystallography Open Database's entry 4339753; Supeł et al., Inorganic Chemistry, 2007). Their gap began at 1.08 Å. Once relaxed, they were pressed 1.2 Å closer and relaxed again, which led to the same energy, within 0.002 J/m².", "spins": "The calculation has no spin polarisation, since parallel spins didn't lower the energy of one layer, as it began, by over 5 meV a cell.", "k_mesh": [11, 6], "values": {"normal_stiffness_GPa_per_nm": 57.2, "breathing_mode_per_cm": 42.4, "breathing_mode_share_of_rigid_motion": 0.92, "shear_stiffness_GPa_per_nm": 37.6, "shear_modes_per_cm": [30.4, 37.0], "gap_between_outermost_nuclei_angstrom": 1.016, "nearest_atoms": "F–O", "nearest_distance_angstrom": 2.88, "work_of_separation_J_per_m2": 0.231, "rigid_pull_angstrom_and_J_per_m2": [[-0.3635, 0.067], [-0.1835, 0.0136], [-0.0035, 0.0], [0.1765, 0.0082], [0.3565, 0.0274], [0.5365, 0.0511], [0.7165, 0.0757], [0.8965, 0.0989], [1.0765, 0.1197]], "one_layer_as_it_lies_in_the_joint": {"method": "HSE06 plus r²SCAN's spin–orbit shift", "band_gap_eV": 5.5}, "bilayer": {"method": "HSE06 plus r²SCAN's spin–orbit shift", "band_gap_eV": 5.46}}, "structure_before_relaxing": {"lattice_angstrom": [[5.007, 0.0, 0.0], [0.0, 9.341, 0.0], [0.0, 0.0, 25.92]], "symbols": ["V", "F", "V", "V", "F", "F", "O", "F", "F", "V", "F", "F", "F", "O", "F", "O", "F", "F", "F", "O", "V", "F", "V", "V", "F", "F", "O", "F", "F", "V", "F", "F", "F", "O", "F", "O", "F", "F", "F", "O"], "positions_angstrom": [[4.615, 5.863, 11.112], [1.393, 6.65, 9.906], [0.392, 3.478, 9.241], [2.111, 8.148, 9.241], [3.897, 7.361, 10.447], [0.528, 6.48, 12.418], [3.392, 5.251, 11.843], [0.704, 4.29, 11.01], [4.303, 5.051, 9.342], [2.896, 1.193, 11.112], [4.479, 2.861, 7.934], [3.614, 2.691, 10.447], [1.11, 1.98, 9.906], [1.615, 4.09, 8.51], [1.8, 8.96, 11.01], [0.889, 8.761, 8.51], [3.207, 0.381, 9.342], [3.032, 7.531, 7.934], [1.975, 1.81, 12.418], [4.118, 0.58, 11.843], [4.615, 5.992, 16.679], [1.393, 6.778, 15.473], [0.392, 3.606, 14.808], [2.111, 8.276, 14.808], [3.897, 7.49, 16.014], [0.528, 6.608, 17.986], [3.392, 5.379, 17.41], [0.704, 4.418, 16.578], [4.303, 5.179, 14.91], [2.896, 1.321, 16.679], [4.479, 2.989, 13.502], [3.614, 2.819, 16.014], [1.11, 2.108, 15.473], [1.615, 4.219, 14.077], [1.8, 9.089, 16.578], [0.889, 8.889, 14.077], [3.207, 0.509, 14.91], [3.032, 7.66, 13.502], [1.975, 1.938, 17.986], [4.118, 0.708, 17.41]], "layer": [0, 0, 0, 0, 0, 0, 0, 0, 0, 0, 0, 0, 0, 0, 0, 0, 0, 0, 0, 0, 1, 1, 1, 1, 1, 1, 1, 1, 1, 1, 1, 1, 1, 1, 1, 1, 1, 1, 1, 1]}, "structure": {"lattice_angstrom": [[4.9687, 0.0, 0.0], [0.0, 9.2038, 0.0], [0.0, 0.0, 25.92]], "symbols": ["V", "F", "V", "V", "F", "F", "O", "F", "F", "V", "F", "F", "F", "O", "F", "O", "F", "F", "F", "O", "V", "F", "V", "V", "F", "F", "O", "F", "F", "V", "F", "F", "F", "O", "F", "O", "F", "F", "F", "O"], "positions_angstrom": [[4.575, 5.771, 11.167], [1.467, 6.532, 9.922], [0.39, 3.441, 9.217], [2.095, 8.043, 9.217], [3.957, 7.291, 10.48], [0.583, 6.362, 12.454], [3.332, 5.187, 11.88], [0.697, 4.201, 11.021], [4.278, 5.017, 9.358], [2.878, 1.169, 11.167], [4.377, 2.806, 7.962], [3.496, 2.689, 10.48], [1.017, 1.93, 9.922], [1.624, 4.009, 8.474], [1.787, 8.802, 11.021], [0.86, 8.611, 8.474], [3.175, 0.415, 9.358], [3.076, 7.408, 7.962], [1.901, 1.76, 12.454], [4.121, 0.585, 11.88], [4.579, 5.889, 16.706], [1.472, 6.641, 15.443], [0.394, 3.559, 14.757], [2.09, 8.161, 14.757], [3.951, 7.4, 16.002], [0.591, 6.524, 17.962], [3.345, 5.321, 17.45], [0.691, 4.314, 16.565], [4.271, 5.13, 14.902], [2.874, 1.287, 16.706], [4.386, 2.968, 13.47], [3.501, 2.798, 16.002], [1.012, 2.039, 15.443], [1.636, 4.143, 14.044], [1.794, 8.916, 16.565], [0.848, 8.745, 14.044], [3.181, 0.528, 14.902], [3.067, 7.57, 13.47], [1.893, 1.922, 17.962], [4.108, 0.719, 17.45]], "layer": [0, 0, 0, 0, 0, 0, 0, 0, 0, 0, 0, 0, 0, 0, 0, 0, 0, 0, 0, 0, 1, 1, 1, 1, 1, 1, 1, 1, 1, 1, 1, 1, 1, 1, 1, 1, 1, 1, 1, 1]}, "run_times": ["r²SCAN+rVV10 single points, 2 runs (20 atoms): 23 to 74 s each on 16 vCPUs (AMD EPYC, Intel Xeon).", "r²SCAN+rVV10 relaxation of the lattice in the DFT code, 2 runs (40 atoms): 580 to 922 s each on 16 vCPUs (AMD EPYC, Intel Xeon).", "r²SCAN+rVV10 relaxation, 3 runs (20 to 40 atoms): 26 to 425 s each on 16 vCPUs (AMD EPYC).", "r²SCAN+rVV10 single points, 28 runs (40 atoms): 169 to 878 s each on 16 vCPUs (AMD EPYC, Intel Xeon).", "r²SCAN+rVV10 band edges, 4 runs (20 to 40 atoms): 22 to 63 s each on 16 vCPUs (AMD EPYC).", "r²SCAN spin–orbit band edges, 2 runs (20 to 40 atoms): 117 to 601 s each on 60 vCPUs (AMD EPYC, Intel Xeon).", "HSE06 band edges, 2 runs (20 to 40 atoms): 330 to 1,902 s each on 16 vCPUs (AMD EPYC, Intel Xeon)."]}